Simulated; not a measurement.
{"formula": "Rb2ZrO3", "space_group": "Cmcm", "property": "band gap", "method": {"name": "HSE06, without phonons or spin–orbit coupling, but for the values that name the coupling", "program": "dft", "known_error": "In our tests on crystals other than halides to which it gave 4 to 6 eV, HSE06 missed 14 measured band gaps by 0.4 eV on average, nearly always too narrow, and 28 edges of absorption by as much, either way."}, "notes": ["Coordinates of k are in the reciprocal axes of the conventional cell."], "values": {"band_gap_eV": 5.09, "gap_type": "indirect", "valence_top_at": "zone-boundary point k = (1, 0, 0)", "conduction_bottom_at": "Γ", "least_direct_gap_eV": 5.13, "least_direct_gap_at": "Γ", "band_gap_with_spin_orbit_eV": 5.09}, "structure": {"cell": {"a": 10.765, "b": 7.401, "c": 5.895}, "sites": [["Rb", "8g", 0.1629, 0.1425, 0.25], ["Zr", "4c", 0, 0.5876, 0.25], ["O", "4c", 0, 0.8456, 0.25], ["O", "8e", 0.3754, 0, 0]], "relaxed_in": "r²SCAN", "starting_structure": "a calculated one from the Open Quantum Materials Database"}, "ground_state": {"method": "r²SCAN", "program": "dft", "energy_above_hull_meV_per_atom": 0, "band_gap_eV": 4.25, "magnetic_order": "none"}, "notes_on_the_results": {"notes": ["Spin–orbit coupling doesn't change the gap in r²SCAN on this structure, and so is taken not to change HSE06's."]}, "run_times": {"this_property": ["HSE06 single point with band energies (12 atoms, 36 k-points, bands at 4 k-points): 13 s on 16 vCPUs (AMD EPYC).", "r²SCAN+SOC single point with band energies (12 atoms, 36 k-points, with a search for the band edges over many further k-points): 11 s on 16 vCPUs (AMD EPYC).", "Together these used 6.4 vCPU-minutes.", "Of these, the runs added for a study of the band edges with spin–orbit coupling (methods run: r²SCAN+SOC) used 2.9 vCPU-minutes.", "A calculation may also rest on runs that weren't added for it."]}}